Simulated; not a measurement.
{"formula": "Sc4Mo2Sn3C3", "space_group": "C2/c", "property": "plasma frequency and Fermi velocity", "method": {"name": "r²SCAN", "program": "The DFT code and BoltzTraP2 26.3.1", "known_error": "In our tests on 28 metals, its plasma frequencies missed the measured ones by 13% in the median and were mostly too high, most of all in the magnets Fe and FeSn, at 1.7 and 2.6 times the measured."}, "notes": ["BoltzTraP2 interpolated the bands from 8174 irreducible k-points. The sums over the Fermi surface are at 300 K, without spin–orbit coupling. The plasma frequency is Drude's, unscreened. All electrons are taken to have one mean free path λ, which isn't calculated. Correlations that make electrons heavier are left out."], "values": {"plasma_frequency_eV": 2.23, "rms_fermi_velocity_1e5_m_per_s": 3.51, "resistivity_times_mean_free_path_1e-16_ohm_m2": 41.1, "lowest_plasma_frequency_eV": 1.46, "highest_plasma_frequency_eV": 2.72, "resistivity_times_mean_free_path_along_best_axis_1e-16_ohm_m2": 32.2, "resistivity_times_mean_free_path_along_worst_axis_1e-16_ohm_m2": 66.5}, "structure": {"cell": {"a": 9.816, "b": 5.716, "c": 14.453, "beta": 102.77}, "sites": [["Sc", "8f", 0.1114, 0.0755, 0.0871], ["Sc", "8f", 0.2174, 0.0884, 0.4128], ["Mo", "8f", 0.0657, 0.4108, 0.926], ["Sn", "4e", 0, 0.8856, 0.25], ["Sn", "8f", 0.1547, 0.4304, 0.249], ["C", "4c", 0.25, 0.25, 0], ["C", "8f", 0.0785, 0.2637, 0.5]], "relaxed_in": "r²SCAN", "starting_structure": "a calculated one from the Open Quantum Materials Database"}, "ground_state": {"method": "r²SCAN", "program": "dft", "energy_above_hull_meV_per_atom": 0, "magnetic_order": "none"}, "notes_on_the_results": {"notes": ["The plasma frequency is 2.72 eV along a, 2.33 along b and 1.46 normal to the ab plane, with a root mean square of 2.23. On their own k-mesh, these sums have 0.25 states per eV and atom at the Fermi level.", "The resistivity times λ is 32.2 × 10⁻¹⁶ Ω m² at 3° from a, 37.2 along b and 66.5 at 3° from the normal to the ab plane, with a harmonic mean of 41.1."]}, "run_times": {"this_property": ["r²SCAN single point with band energies, 21 runs (24 atoms, 120 k-points): from 21 s (bands at 57 k-points) to 2.9 min (bands at 971 k-points) on 16 vCPUs, summing to 36 min.", "BoltzTraP2, band interpolation and Boltzmann transport, 5 runs (24 atoms, 8 bands): from 3 s (57 irreducible k-points) to 49 s (2,913 irreducible k-points) on 4 vCPUs (AMD EPYC), summing to 68 s.", "BoltzTraP2, band interpolation and Boltzmann transport (24 atoms, 8 bands, 8,174 irreducible k-points): 3.0 min on 32 vCPUs (Intel Xeon).", "Together these used 11 vCPU-hours."]}}